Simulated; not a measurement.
{"formula": "CeCu2Si2", "space_group": "I4/mmm", "property": "relaxed structure and ground state", "method": {"name": "PBE0", "program": "dft", "in_general": "The crystal is relaxed with density functional theory in a plane-wave PAW code, using PBE0, a hybrid functional with a quarter of exact exchange, with spin. DFT starts from a learned potential's guess (PET-MAD or PET-OMat) where that lies near the starting structure, and from the starting structure too where the guess goes far. A few collinear magnetic orders are tried wherever a moment survives, and the relaxation keeps the starting symmetry unless such an order lowers it. All this is at 0 K, for perfectly ordered crystals, without zero-point energy, spin–orbit coupling, a Hubbard U or long-range dispersion forces. Here r²SCAN relaxes each crystal first and searches its magnetic orders. PBE0 then relaxes it again on a coarser k-mesh, and its energy is corrected to the usual mesh by the change that r²SCAN shows between the two. In HSE06, where we tested it, that leaves an error of about 2 meV per atom in an insulator, and up to 20 in a metal. Where both functionals give a crystal no moments and a gap of over 0.15 eV, and r²SCAN shows that the coarser mesh displaces its structure, that is corrected in the same way.", "caveats": ["Elemental Ce has several states of the f electrons in PBE0, and we haven't checked that the lowest is found. So a formation energy is less sure than usual."]}, "notes": ["Ce's 4f electrons are in the valence. Functionals often place such levels poorly, and we haven't tested PBE0 on them.", "PBE0 began from r²SCAN's result, and ran on a coarser k-mesh. Its energy is corrected to the usual mesh by the change that r²SCAN shows between the two, which in a metal leaves it uncertain by 5 to 20 meV per atom.", "Elemental Ce has several states of the f electrons in PBE0, and we haven't checked that the lowest is found. So a formation energy is less sure than usual."], "structure": {"cell": {"a": 4.101, "c": 9.937}, "sites": [["Ce", "2a", 0, 0, 0], ["Cu", "4d", 0, 0.5, 0.25], ["Si", "4e", 0, 0, 0.3791]], "relaxed_in": "PBE0", "starting_structure": "a measured one from the Crystallography Open Database", "before_relaxation": {"space_group": "I4/mmm", "cell": {"a": 4.092, "c": 9.91}, "sites": [["Ce", "2a", 0, 0, 0], ["Cu", "4d", 0, 0.5, 0.25], ["Si", "4e", 0, 0, 0.3794]]}}, "values": {"volume_Å3_per_atom": 16.72, "density_g_per_cm3": 6.43, "formation_energy_eV_per_atom": -0.677, "band_gap_eV": 0.0, "magnetic_order": "ferromagnetic", "net_spin_moment_μB_per_formula_unit": 1.06, "largest_atomic_spin_moment_μB": 0.98}, "measured": ["Measured at 198 K: a = 4.092 Å and c = 9.910 Å (Cao et al., Crystal Growth & Design, 2011; COD 4500157). The relaxed volume is 0.7% larger. In the measured cell, the relaxed fractional coordinates put every atom within 0.01 Å of its measured place."], "notes_on_the_results": {"notes": ["Relaxed CeCu₂Si₂: space group I4/mmm, 5 atoms in the primitive cell, 16.72 Å³ per atom, 6.43 g/cm³", "Neighbours: Ce has 8 Si at 3.14 Å and 8 Cu at 3.22 Å [2 more Si at 3.77 Å]. Cu has 4 Si at 2.42 Å, 4 Cu at 2.90 Å and 4 Ce at 3.22 Å. Si has 1 Si at 2.40 Å, 4 Cu at 2.42 Å and 4 Ce at 3.14 Å [1 more Ce at 3.77 Å].", "Formation energy: −0.677 eV per atom, from double hcp Ce (space group P6_3/mmc, ferromagnetic in the lowest state that our search found in PBE0; PBE0 puts this form 16 meV per atom lower than fcc Ce), fcc Cu (space group Fm-3m) and Si (space group Fd-3m).", "Magnetism: ferromagnetic, with a net moment of 1.06 μB per formula unit (μ₀M = 0.147 T). The moments within atomic spheres, whose radii are about 0.4 of each atom's shortest bond and so grow with it, are Ce 0.98 μB. r²SCAN searched the magnetic orders from five collinear starts, and its best with opposed spins was then relaxed in PBE0 too. In PBE0 that lies 81 meV per Ce above parallel spins, give or take 100 on these k-meshes, which is too little to rank them. In r²SCAN itself, the best order with opposed spins lies 9.5 meV per Ce below parallel spins.", "The d or f electrons can settle in several states. Started with a U on them, they end 181 meV per atom lower than from the usual start, before PBE0 moves any atom, and that state is given. The U itself isn't in the result.", "r²SCAN had relaxed the crystal to 16.40 Å³ per atom.", "Band gap (PBE0): none, so it is a metal."]}, "run_times": {"this_calculation": ["r²SCAN single point, 14 runs: from 13 s (5 atoms, 400 k-points, light settings) to 94 s (5 atoms, 1,125 k-points, spin-polarised) on 4 vCPUs, summing to 8.5 min.", "r²SCAN single point, 5 runs (10 atoms, spin-polarised): from 13 s (256 k-points, light settings) to 12 min (576 k-points) on 16 vCPUs, summing to 24 min.", "r²SCAN relaxation (5 atoms, 512 k-points, spin-polarised, 7 steps): 2.4 min on 4 vCPUs (Intel Xeon).", "r²SCAN relaxation, 3 runs (spin-polarised): from 22 s (5 atoms, 1,125 k-points, 3 steps) to 7.2 min (10 atoms, 240 k-points, 4 steps) on 16 vCPUs, summing to 8.8 min.", "PBE0 single point, 5 runs (spin-polarised): from 62 s (5 atoms, 6×6×6 k-mesh) to 15 min (10 atoms, 108 k-points) on 16 vCPUs, summing to 33 min.", "PBEsol+U single point, 4 runs (spin-polarised): from 3 s (5 atoms, 32 k-points) to 19 s (10 atoms, 25 k-points) on 4 vCPUs (AMD EPYC), summing to 37 s.", "PBEsol+U search for the lowest filling of the orbitals, 2 runs (spin-polarised, light settings): 5 s (5 atoms, 32 k-points) and 20 s (10 atoms, 25 k-points) on 4 vCPUs (AMD EPYC).", "PBE0 relaxation, 2 runs (spin-polarised): 4.6 min (5 atoms, 6×6×6 k-mesh, 6 steps) and 66 min (10 atoms, 108 k-points, 5 steps) on 16 vCPUs (AMD EPYC).", "Together these used 37 vCPU-hours."]}}